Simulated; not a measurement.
{"formula": "MnPd4PtAs", "space_group": "P4/mmm", "property": "magnetic moments under pressure", "method": {"name": "r²SCAN, from cells of slightly less and more volume with the shape and atoms relaxed, at 0 K", "program": "dft", "known_error": "In our tests of r²SCAN on three strongly magnetic metals, the net moment's fall with pressure was within 12% of the measured one in two of them, but three times too small in YFe₂, and in 29 crystals whose d ln m/d ln V was 1 or more, another meta-GGA found no magnetic order in half, and typically differed by a factor of two in the rest."}, "notes": ["The values leave out spin–orbit coupling.", "The remaining notes are on the crystal's structure and ground state.", "r²SCAN can give a metal moments that are too large, or that the real one lacks, and can choose the wrong order."], "structure": {"cell": {"a": 3.953, "c": 6.989}, "sites": [["Mn", "1a", 0, 0, 0], ["Pd", "4i", 0, 0.5, 0.2824], ["Pt", "1c", 0.5, 0.5, 0], ["As", "1d", 0.5, 0.5, 0.5]], "relaxed_in": "r²SCAN", "starting_structure": "a calculated one from the Open Quantum Materials Database"}, "values": {"log_moment_slope_with_log_volume": 0.2, "hydrostatic_bulk_modulus_GPa": 169}, "ground_state": {"method": "r²SCAN", "program": "dft", "energy_above_hull_meV_per_atom": 0, "magnetic_order": "ferromagnetic"}, "notes_on_the_results": {"notes": ["With 2% less and more volume (steps of 0.02 in ln V), and the shape and atoms relaxed, in the same magnetic order, the pressure changes by +3.57 and −3.21 GPa, which is a bulk modulus of 169 GPa. Each 1% of volume changes a by 0.33% and c by 0.33%.", "The integral of the spin density's size, which is 0.71 μB per atom, changes by −0.39% when squeezed and by +0.39% when stretched, so d ln m/d ln V is 0.20. The net moment changes by −0.016 and +0.018 μB per formula unit."]}, "run_times": {"this_property": ["r²SCAN relaxation in a fixed cell, 5 runs (7 atoms, 810 k-points, spin-polarised): from 11 s to 17 s (both of those: 1 step) on 16 vCPUs (AMD EPYC), summing to 70 s."]}}